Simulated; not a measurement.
{"formula": "ZnSnP2", "space_group": "P-4m2", "property": "elastic stiffness", "method": {"name": "r²SCAN, from the stresses under strains of about 1% with the atoms relaxed, at 0 K", "program": "dft", "known_error": "In our tests of r²SCAN on semiconductors and insulators without moments, the bulk modulus was typically 6% from the measured one (167 crystals), and the shear modulus 4%, mostly too high (57)."}, "notes": ["The constants are the independent ones, in Voigt's notation, with x along a and y in the plane of a and b.", "The first three moduli are a polycrystal's, as Hill's means of Reuss's and Voigt's bounds, and they give the sound speeds and the Debye temperature. The hydrostatic bulk modulus is a single crystal's, in the limit of zero pressure. The minimum conductivity is Cahill's estimate of what vibrations alone would carry in the same solid fully disordered, at high temperature, and isn't the crystal's.", "An elastically stable crystal can still have unstable vibrations.", "The values leave out spin–orbit coupling."], "structure": {"cell": {"a": 4.004, "c": 5.634}, "sites": [["Zn", "1a", 0, 0, 0], ["Sn", "1c", 0.5, 0.5, 0.5], ["P", "2g", 0, 0.5, 0.2269]], "relaxed_in": "r²SCAN", "starting_structure": "a calculated one from the Alexandria database"}, "values": {"bulk_modulus_GPa": 74.5, "shear_modulus_GPa": 43.9, "young_modulus_GPa": 110, "poisson_ratio": 0.25, "elastically_stable": true, "elastic_constants_GPa": {"C11": 143, "C12": 27.0, "C13": 54.6, "C33": 112, "C44": 56.8, "C66": 29.7}, "density_g_per_cm3": 4.52, "hydrostatic_bulk_modulus_GPa": 74.5, "bulk_modulus_bounds_GPa": [74.5, 74.5], "shear_modulus_bounds_GPa": [41.6, 46.1], "universal_anisotropy_index": 0.55, "bulk_over_shear_modulus": 1.7, "young_moduli_along_x_y_z_GPa": [117, 117, 76.8], "linear_compressibilities_along_x_y_z_per_TPa": [4.38, 4.38, 4.67], "longitudinal_sound_speed_km_per_s": 5.42, "transverse_sound_speed_km_per_s": 3.11, "mean_sound_speed_km_per_s": 3.46, "debye_temperature_K": 364, "minimum_lattice_thermal_conductivity_W_per_m_K": 0.81}, "measured": ["Measured on ZnSnP2 (chalcopyrite, I-42d): Debye temperature 352 K.", "Measured on ZnSnP2 (chalcopyrite, I-42d): bulk modulus 69.4 GPa (298 K).", "Measured on ZnSnP2 (chalcopyrite, I-42d): density 4.527 g/cm³ (X-ray).", "Measured on ZnSnP2 (chalcopyrite, I-42d): density 4.53 g/cm³ (from lattice constants)."], "ground_state": {"method": "r²SCAN", "program": "dft", "energy_above_hull_meV_per_atom": 0, "magnetic_order": "none"}, "notes_on_the_results": {"notes": ["The remaining notes are on the crystal's structure and ground state.", "At its size, the gap in r²SCAN is typically 20 to 40% too narrow, by our tests, and can be under half the real one."]}, "run_times": {"this_property": ["r²SCAN relaxation in a fixed cell for the elastic constants, 2 runs (4 atoms, 576 k-points, 4 steps): 12 s each on 16 vCPUs (AMD EPYC).", "r²SCAN relaxation in a fixed cell for the elastic constants, 2 runs (4 atoms, 576 k-points, 3 steps): 11 to 21 s each on 4 vCPUs (AMD EPYC).", "Together these used 8.5 vCPU-minutes."]}}